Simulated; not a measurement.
{"formula": "Rb2RhO4", "space_group": "C2/m", "property": "altermagnetism and spin splitting", "method": {"name": "r²SCAN", "program": "dft", "known_error": "Its classing of a given order agreed with a second analysis for all 137 antiferromagnets in our tests, so it is as sure as the calculated order and structure."}, "notes": ["These values belong to the calculated collinear order, which may well not be the real one, and another order would have others.", "The remaining notes are on the crystal's structure and ground state.", "r²SCAN can choose the wrong magnetic order, or give one to a crystal that really has none."], "caution": "The crystal's structure or ground state is in some doubt; see the notes after the results.", "values": {"is_altermagnet": false, "largest_spin_moment_within_a_sphere_μB": 0.34}, "structure": {"cell": {"a": 13.025, "b": 6.136, "c": 7.852, "beta": 116.82}, "sites": [["Rb", "4i", 0.0197, 0, 0.2423], ["Rb", "4i", 0.3456, 0, 0.2453], ["Rh", "4i", 0.3217, 0, 0.774], ["O", "4i", 0.1682, 0, 0.6468], ["O", "4i", 0.4065, 0, 0.6487], ["O", "8j", 0.1432, 0.258, 0.0829]], "relaxed_in": "r²SCAN", "starting_structure": "a calculated one from the Alexandria database"}, "ground_state": {"method": "r²SCAN", "program": "dft", "energy_above_hull_meV_per_atom": 94, "magnetic_order": "antiferromagnetic"}, "notes_on_the_results": {"notes": ["In the calculated order, spins are opposed in all of the Rh–Rh pairs at 4.39 Å and in half at 4.92 Å. The real crystal's pattern can be another.", "It isn't an altermagnet, since a translation takes one spin's atoms to the other's, which makes the two spins' bands the same at every k-point. None of the orders that were searched is one.", "The remaining notes are on the crystal's structure and ground state.", "Without a U, the gap in r²SCAN of a compound with moments on an open d shell can be several times too narrow.", "The ground state leaves out spin–orbit coupling, which is strong on Rh, and can change or remove the moments, and with them the order and any gap."]}}